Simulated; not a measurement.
{"formula": "Ti2AgAu", "space_group": "Pmma", "property": "orbital make-up of the electronic states", "method": {"name": "r²SCAN, with Löwdin's projections of the states", "program": "our DFT code", "known_error": "In our tests on 61 crystals, our DFT code and VASP agreed within 0.05 eV on a centre and 1 point on a share nine times in ten, but another choice of orbitals often changes a share by 10 to 60% of itself, and typically moves a centre by 0.1 eV, or by 0.3 for an early metal's d and 0.7 for a metal's p."}, "notes": ["Our DFT code projects the states on free atoms' orbitals, made orthogonal by Löwdin's method, and our own script averages over energy, so counts and shares are approximate.", "A shell's centre is the mean energy of the middle 80% of its filled states, over all its element's atoms, and its marks are the means around their 10% and 90% points. Its count includes its share of the bonds, so a formally empty shell has one too.", "Energies are from the Fermi level, and states are counted down to −12 eV, or −17 for Ti 3d. A shell may have gaps between its marks, so its centre is a mean and needn't be a level. Weight in a distant band can pull a mark far out, and the centre too.", "Densities of states are of both spins, and are converged to about 5%, except beside narrow peaks and in dips. Those at the Fermi level are averaged over about 0.1 eV, so beside a steep edge they take in its tail.", "The rest of the states lies in shells that aren't named, such as most elements' outer s, or in no orbital, as between the atoms. Most metals' empty p shells aren't projected on, so their neighbours' counts and shares take in part of that weight.", "These states are calculated without spin–orbit coupling, which would split Au 5d."], "structure": {"cell": {"a": 4.639, "b": 4.64, "c": 6.244}, "sites": [["Ti", "2e", 0.25, 0, 0.1283], ["Ti", "2f", 0.25, 0.5, 0.8655], ["Ag", "2e", 0.25, 0, 0.6272], ["Au", "2f", 0.25, 0.5, 0.3593]], "relaxed_in": "r²SCAN", "starting_structure": "a calculated one from the Open Quantum Materials Database"}, "values": {"filled_shells": {"Ti 3d": {"electrons_per_atom": 2.9, "centre_eV": -1.41, "lower_mark_eV": -4.8, "upper_mark_eV": -0.4}, "Ag 4d": {"electrons_per_atom": 9.7, "centre_eV": -5.34, "lower_mark_eV": -6.5, "upper_mark_eV": -4.1}, "Au 5d": {"electrons_per_atom": 9.6, "centre_eV": -5.22, "lower_mark_eV": -6.4, "upper_mark_eV": -3.9}}, "states_at_the_fermi_level_per_eV_per_atom": 0.52, "mean_states_per_eV_per_atom_in_ranges_from_the_fermi_level": {"−1.5 to 0 eV": 0.93, "−0.3 to 0 eV": 0.57, "0 to 0.3 eV": 0.48, "0 to 1.5 eV": 0.95}, "shares_at_the_fermi_level_percent": {"Ti 3d": 64, "Au 5d": 2, "Ag 4d": 2, "the rest": 32}, "states_at_the_fermi_level_per_eV_per_atom_of_its_element": {"Ti 3d": 0.66, "Ag 4d": 0.034, "Au 5d": 0.043}}, "ground_state": {"method": "r²SCAN", "program": "our DFT code", "energy_above_hull_meV_per_atom": 48, "magnetic_order": "none"}, "notes_on_the_results": {"notes": ["Within 1.5 eV of the Fermi level the density of states, per eV and atom and averaged over about 0.1 eV, is highest (2.05) at −0.90 eV. It stays above half of that from −1.18 to −0.73 eV. Within 1.5 eV of the Fermi level it is lowest (0.39) at the lower end of that range."]}, "run_times": {"this_property": ["Our DFT code, r²SCAN single point with density of states (8 atoms, 384 k-points, 2,156-point k-mesh for the density of states): 18 s on 16 vCPUs (AMD EPYC)."]}}